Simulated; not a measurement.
{"fragment": "MoO(OH)I2", "formula": "MoHO2I2", "face": "Mo(321)", "about": "Part of a network of reactions for the thermal atomic layer deposition of Mo on itself. The slab was cut from the crystal at rev-vdW-DF2's lattice (a = 3.149 Å), and is 8.2 Å thick, with its lowest 45% of atoms held. It has narrow (110) terraces, between close-packed steps. In rev-vdW-DF2's tests of this slab with Cl, CO and an adatom, a finer k-mesh than the energies' moved an energy of adsorption by up to 0.02 eV (0.9%), a wider cell (where the site was the same) by 0.010 eV (0.5%), and more held layers by 0.007 eV (0.4%), where the percentages are of those energies' mean size.", "method": "Plane-wave PAW DFT. rev-vdW-DF2 made the structures and vibrations, from starts that learned potentials proposed, and r²SCAN+rVV10, optB88-vdW and RPBE are single points on those structures. optB88-vdW is close kin to rev-vdW-DF2, so their agreement shows little, and RPBE has no dispersion, so it binds large fragments too weakly. A star marks what is adsorbed. Each fragment is alone in its cell on a clean face, where a film that grows is crowded and rough. Energies are electronic, with no zero-point energy unless they say so. The slab is Mo66, with its lowest 30 atoms held, in a cell of 1.11 nm² by 25 Å, with a dipole correction. Its k-mesh is 2×2 shifted for structures and 3×3 for energies, which are extrapolated from a Gaussian smearing of 0.2 eV. Each energy had a search for lower electronic states. rev-vdW-DF2's also tested for a magnet, and the other methods have spin only where it found one. Free molecules and solids were relaxed in rev-vdW-DF2 too, in cells and meshes of their own, and each method has one cutoff for them and the slab. Atoms count as bonded within 1.22 times the sum of their covalent radii plus 0.1 Å, and hollows of different stacking aren't told apart. Wavenumbers are with the slab held still, so by the reduced mass the stretch of a bond to one of its atoms is too low, by up to about half where that atom is much the lighter.", "search": "The learned potential PET-MAD relaxed 112 starts, which were made by docking it at random sites. It then tried 96 changes to the lowest. Another learned potential relaxed 144 more starts. DFT relaxed 6 of the proposed structures.", "known_errors": ["Against 9 binding energies of H, O and small molecules on Ru, Rh and Ir, derived from measurements, the mean absolute error was 0.33 eV (29% of the mean size) in rev-vdW-DF2, 0.49 (43%) in r²SCAN+rVV10, 0.33 (29%) in optB88-vdW and 0.29 (25%) in RPBE. In rev-vdW-DF2, all of them were too strong. RPBE's error is mostly that of NH₃ and two alkanes, which it binds too weakly or not at all. In rev-vdW-DF2, 7 differences between them of over 0.2 eV (0.61 on average) were 25% off, and 100% had the right sign. So rev-vdW-DF2 missed our pass mark (0.2 eV and 25%, with differences under 50% off and 85% right in sign). Trends between faces are barely tested. No measured case had a halogen, a precursor or a large ligand, or was on Mo or a compound.", "In all 26 whole reactions that were checked against tabulated enthalpies (of metal halides, carbonyls and RuO₄), all four methods put the way from the gaseous precursor to the film too far uphill, by a mean 1.6 to 1.9 eV a molecule (47% to 57% of the mean size). Their spread doesn't show this error, and how it's shared among the steps is unknown.", "A random 75 early fragments were searched again, about three times as hard and from another seed. In rev-vdW-DF2 that found a state over 0.1 eV lower (3% of a mean formation energy) in 6 of them, by at most 0.8 eV. The larger ones among them had had about 50 to 65 starts on PET-MAD, where later ones have 112."], "first_starts_that_became_something_else_on_PET-MAD": {"MoO(OH)I* + I*": 29, "MoO(OH)* + 2 I*": 17, "MoOI* + OH* + I*": 7, "Mo(OH)I* + I* + O*": 4, "others": 6}, "formation_energy_eV": {"reaction": "Mo(solid) + 2 HI(g) + 2 H2O(g) → MoO(OH)I2* + 2.5 H2(g)", "rev-vdW-DF2": -7.67, "r²SCAN+rVV10": -8.3, "optB88-vdW": -7.84, "RPBE": -5.76, "range": "2.54 eV, 34% of their mean size (0.63 eV without RPBE)", "signs": "agree"}, "in_rev-vdW-DF2": {"bonded": "Mo to 6 Mo; I to 3 Mo; I to 2 Mo; O to 1 Mo; O to 2 Mo", "bonds_to_the_slab_Å": {"Mo1–Mo(s)": [2.52, 2.61, 2.71, 2.97, 3.06, 3.13], "I2–Mo(s)": [2.83, 2.87, 2.96], "I3–Mo(s)": [2.82, 2.88], "O4–Mo(s)": [2.19], "O6–Mo(s)": [1.94, 2.12]}, "own_bonds_Å": {"Mo1–I3": 3.04, "Mo1–O4": 2.05, "O4–H5": 0.98, "Mo1–O6": 2.14}, "bader_charge_e": -1.69, "bader_charges_e": {"Mo1": 0.76, "I2": -0.41, "I3": -0.39, "O4": -1.13, "H5": 0.55, "O6": -1.07}, "work_function_eV": {"clean": 4.45, "with_it": 4.42}, "d_band_centre_of_the_bonded_atoms_when_clean_eV": -0.18, "largest_move_of_a_slab_atom_Å": 0.16, "wavenumbers_cm-1": "31 48 64 71 80 112 116 138 145 179 257 295 363 463 532 605 748 3490", "poses_and_their_eV_above_it_on_the_structures_mesh": [["Mo to 6 Mo; I to 3 Mo; I to 2 Mo; O to 1 Mo; O to 2 Mo", 0.0], ["Mo to 6 Mo; I to 3 Mo; I to 2 Mo; O to 1 Mo; O to 3 Mo", 0.19], ["Mo to 5 Mo; I to 2 Mo (×2); O to 2 Mo; O to 3 Mo", 0.46], ["Mo to 4 Mo; I to 3 Mo; I to 1 Mo; O to 2 Mo (×2)", 0.51]], "structure_Å": "Mo1 0.00 0.00 0.83; I2 3.00 1.24 2.07; I3 1.09 -2.51 2.17; O4 -0.58 1.89 1.39; H5 -1.55 2.02 1.50; O6 -1.73 -1.06 1.52; Mo(s) -0.97 0.17 -1.49; Mo(s) 1.05 -1.71 -1.48; Mo(s) -0.02 2.60 -0.60; Mo(s) 2.01 0.71 -0.67; Mo(s) -3.00 -0.56 0.14; Mo(s) -0.93 -2.44 0.12; Mo(s) 2.96 3.22 0.04; Mo(s) 5.02 1.19 0.03; Mo(s) 1.04 -4.37 0.04"}, "doubts": ["Some of these results are doubtful; see the notes after them."], "notes_on_the_results": {"doubts": ["It is 0.19 eV higher in rev-vdW-DF2 in the lowest pose found with no bond past the usual limit.", "In DFT 2 of its 6 starts didn't stay whole, and the lowest of those became MoO(OH)I* + I*, so this minimum may be a high and short-lived one, whose energy is no guide to how strongly the face binds it."]}, "run_times": ["a search for a fragment's poses with the learned potential PET-MAD (72 atoms): 421 s on 16 vCPUs (Intel Xeon).", "relaxations with a learned potential, and not DFT (72 atoms): 21 s on one shared H100.", "rev-vdW-DF2 relaxation of a slab, 7 runs (66 to 72 atoms): 29 to 231 s each on 16 vCPUs (AMD EPYC, Intel Xeon).", "rev-vdW-DF2 single point on a slab, with a search for lower electronic states, 3 runs (66 to 72 atoms): 16 to 453 s each on 16 vCPUs (AMD EPYC).", "r²SCAN+rVV10 single point on a slab, with a search for lower electronic states, 2 runs (66 to 72 atoms): 117 to 263 s each on 16 vCPUs (AMD EPYC, Intel Xeon).", "optB88-vdW single point on a slab, with a search for lower electronic states, 2 runs (66 to 72 atoms): 36 to 57 s each on 16 vCPUs (AMD EPYC).", "RPBE single point on a slab, with a search for lower electronic states, 2 runs (66 to 72 atoms): 34 to 42 s each on 16 vCPUs (AMD EPYC).", "rev-vdW-DF2 force constants of an adsorbate by finite differences in the DFT code (72 atoms): 549 s on 16 vCPUs (AMD EPYC)."]}